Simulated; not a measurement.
{"fragment": "H2O2", "formula": "H2O2", "covered_by": "CO*, 14 in the cell, or 12.5 a nm²", "face": "Mo(110)", "about": "Part of a network of reactions for the thermal atomic layer deposition of Mo on itself. The slab was cut from the crystal at rev-vdW-DF2's lattice (a = 3.149 Å), and is 6.7 Å thick, with its lowest 50% of atoms held. In rev-vdW-DF2's tests of this slab with Cl, CO and an adatom, a finer k-mesh than the energies' moved an energy of adsorption by up to 0.03 eV (1.5%), a wider cell (where the site was the same) by 0.02 eV (0.8%), and more held layers by 0.02 eV (0.9%), where the percentages are of those energies' mean size. ", "method": "Plane-wave PAW DFT in our DFT code. rev-vdW-DF2 made the structures and vibrations, from starts that learned potentials proposed, and r²SCAN+rVV10, optB88-vdW and RPBE are single points on those structures. optB88-vdW is close kin to rev-vdW-DF2, so their agreement shows little. RPBE has no dispersion, so it binds large fragments too weakly, to the slab and to each other. A star marks what is adsorbed. Energies are electronic, with no zero-point energy unless they say so. PET-MAD ran with D3 dispersion. The slab is Mo64, with its lowest 32 atoms held, in a cell of 1.12 nm² by 25 Å, with a dipole correction. Its k-mesh is 2×2 shifted for structures and 3×3 for energies, which are extrapolated from a Gaussian smearing of 0.2 eV. Each energy had a search for lower electronic states. rev-vdW-DF2's also tested for a magnet, and the other methods have spin only where it found one. In a bond or a structure the slab's atoms are marked (s) and the layer's (l), and z is from the slab's highest atom under the layer alone. Atoms count as bonded within 1.22 times the sum of their covalent radii plus 0.1 Å, and hollows of different stacking aren't told apart. Wavenumbers are with the slab held still, so by the reduced mass the stretch of a bond to one of its atoms is too low, by up to about half where that atom is much the lighter. The layer is held still too, so the stretch of a heavy atom's bond to one of its light atoms can be several times too low. The layer's copies are spectators, and whatever the equation names is added to them. Every structure has that same count, which stay whole on the slab but are arranged anew, and its energy is taken against the layer alone, as its own search arranged it, which needn't be the lowest way. What is added can squeeze the spectators into the rest of a small cell, which can cost more than on a wide face at this coverage. Only a metal atom that is added, bare or in a complex, may bond to spectators, and not if one of its ligands is their like. Any other bond to one counts as another species, and so as another step. Whether such a layer would form, or last at a process's temperature, isn't tested here.", "the_layer_alone_in_rev-vdW-DF2": {"copies_by_their_bonds": {"C to 1 Mo": 6, "C to 2 Mo": 4, "C to 3 Mo": 4}}, "known_errors": ["Against 9 binding energies of H, O and small molecules on Ru, Rh and Ir, derived from measurements, the mean absolute error was 0.33 eV (29% of the mean size) in rev-vdW-DF2, 0.49 (43%) in r²SCAN+rVV10, 0.33 (29%) in optB88-vdW and 0.29 (25%) in RPBE. In rev-vdW-DF2, all of them were too strong. RPBE's error is mostly that of NH₃ and two alkanes, which it binds too weakly or not at all. In rev-vdW-DF2, 7 differences between them of over 0.2 eV (0.61 on average) were 25% off, and 100% had the right sign. So rev-vdW-DF2 missed our pass mark (0.2 eV and 25%, with differences under 50% off and 85% right in sign). Trends between faces are barely tested. No measured case had a halogen, a precursor or a large ligand, or was on Mo or a compound.", "That check is of clean faces. Among spectators only two values were checked, water's binding among O on Ru and CO's barrier to burning among O on Rh (with 0.44 of a layer, against the measured 0.5), and the mean absolute error was 0.18 eV (20% of the mean size) in rev-vdW-DF2, 0.33 (37%) in r²SCAN+rVV10, 0.18 (21%) in optB88-vdW and 0.27 (30%) in RPBE. These are too few for a pass.", "A lower arrangement may exist. A fragment that is no step's reactant has seldom had such a start.", "Of 161 random states and tops on covered faces, a search twice as long from another seed found one lower by over 0.1 eV for 29 (18%), by 1.12 eV at most, and only a higher one for 25. It found one for 1 of the 2 that had none.", "In 14 random cases with no spin in the narrower cells, VASP's r²SCAN+rVV10 gave the saddles' heights over their two ends within 0.008 eV of this program's on average (1.0% of their mean size), and 0.04 eV at worst."], "search": "The learned potential PET-MAD relaxed 72 starts, and then 32 changes to the lowest. Some were set aside, as it broke up (5 starts); two spectators came within bonding distance (1 start). Another learned potential relaxed the lowest again. DFT relaxed 6 of the proposed structures. The given state is from one that was taken from the path of a step.", "reaction": "H2O2(g) → H2O2*", "its_energy_eV": {"covered": {"rev-vdW-DF2": -0.58, "r²SCAN+rVV10": -1.06, "optB88-vdW": -0.44, "RPBE": 1.01, "range": "2.07 eV, 268% of their mean size (0.62 eV without RPBE)", "signs": "differ, but only by RPBE's"}}, "in_rev-vdW-DF2": {"bonded": "O to 1 Mo (×2)", "bonds_to_the_slab_Å": {"O1–Mo(s)": [2.41], "O3–Mo(s)": [2.29]}, "own_bonds_Å": {"O1–H2": 1.01, "O1–O3": 1.49, "O3–H4": 0.99}, "bader_charge_e": 0.02, "bader_charges_e": {"O1": -0.6, "H2": 0.62, "O3": -0.62, "H4": 0.61}, "work_function_eV": {"the_layer_alone": 6.69, "with_it": 6.67}, "wavenumbers_cm-1": "142 181 259 269 301 577 636 774 1238 1342 3057 3358", "to_the_nearest_spectators_Å": ["H2–O(l) 1.70", "H4–O(l) 2.03", "H4–C(l) 2.54"], "structure_Å": "O1 0.00 0.00 2.13; H2 0.80 0.01 2.75; O3 -0.36 1.45 2.12; H4 -1.25 1.40 2.58; Mo(s) 0.74 -0.62 -0.08; Mo(s) -0.20 1.91 -0.11; O(l) 2.49 0.13 2.77; O(l) -2.79 0.09 2.78; C(l) -3.33 2.58 1.73"}, "notes": ["On the clean face it relaxed to 2 OH*."], "run_times": ["a search for a fragment's layers with the learned potential PET-MAD (104 atoms): 2,762 s on 16 vCPUs (AMD EPYC).", "anneals by molecular dynamics, and relaxations with a learned potential, and not DFT (92 atoms): 118 s on one shared H100.", "relaxations with a learned potential, and not DFT, 2 runs (92 to 96 atoms): 1 to 2 s each on one shared H100.", "rev-vdW-DF2 relaxation of a slab in our DFT code, 10 runs (92 to 96 atoms): 68 to 597 s each on 16 vCPUs (AMD EPYC, Intel Xeon).", "rev-vdW-DF2 single point on a slab in our DFT code, with a search for lower electronic states, 4 runs (92 to 96 atoms): 38 to 548 s each on 16 vCPUs (AMD EPYC, Intel Xeon).", "a search for a fragment's poses with the learned potential PET-MAD (68 atoms): 184 s on 16 vCPUs (AMD EPYC).", "a search for a fragment's poses among spectators with the learned potential PET-MAD (96 atoms): 452 s on 16 vCPUs (AMD EPYC).", "r²SCAN+rVV10 single point on a slab in our DFT code, with a search for lower electronic states, 2 runs (92 to 96 atoms): 167 to 168 s each on 16 vCPUs (AMD EPYC).", "optB88-vdW single point on a slab in our DFT code, with a search for lower electronic states, 2 runs (92 to 96 atoms): 78 to 128 s each on 16 vCPUs (AMD EPYC, Intel Xeon).", "RPBE single point on a slab in our DFT code, with a search for lower electronic states, 2 runs (92 to 96 atoms): 57 to 64 s each on 16 vCPUs (AMD EPYC).", "rev-vdW-DF2 force constants of an adsorbate by finite differences in our DFT code (96 atoms): 629 s on 16 vCPUs (Intel Xeon)."]}